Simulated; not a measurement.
{"formula": "Zr3CoSi3", "space_group": "C2/m", "property": "orbital make-up of the electronic states", "method": {"name": "r²SCAN, with Löwdin's projections of the states", "program": "our DFT code", "known_error": "In our tests on 61 crystals, our DFT code and VASP agreed within 0.05 eV on a centre and 1 point on a share nine times in ten, but another choice of orbitals often changes a share by 10 to 60% of itself, and typically moves a centre by 0.1 eV, or by 0.3 for an early metal's d and 0.7 for a metal's p."}, "notes": ["Our DFT code projects the states on free atoms' orbitals, made orthogonal by Löwdin's method, and our own script averages over energy, so counts and shares are approximate.", "A shell's centre is the mean energy of the middle 80% of its filled states, over all its element's atoms, and its marks are the means around their 10% and 90% points. Its count includes its share of the bonds, so a formally empty shell has one too.", "Energies are from the Fermi level, and states are counted down to −12 eV, or −17 for Zr 4d and Si 3p. A shell may have gaps between its marks, so its centre is a mean and needn't be a level. Weight in a distant band can pull a mark far out, and the centre too.", "Densities of states are of both spins, and are converged to about 5%, except beside narrow peaks and in dips. Those at the Fermi level are averaged over about 0.1 eV, so beside a steep edge they take in its tail.", "The rest of the states lies in shells that aren't named, such as most elements' outer s, or in no orbital, as between the atoms. Most metals' empty p shells aren't projected on, so their neighbours' counts and shares take in part of that weight.", "The remaining notes are on the crystal's structure and ground state.", "r²SCAN can give a metal moments that are too large, or that the real one lacks, and can choose the wrong order."], "structure": {"cell": {"a": 9.902, "b": 3.865, "c": 12.876, "beta": 110.57}, "sites": [["Zr", "4i", 0.0231, 0, 0.3794], ["Zr", "4i", 0.1051, 0, 0.9195], ["Zr", "4i", 0.2464, 0, 0.2263], ["Co", "4i", 0.2596, 0, 0.589], ["Si", "4i", 0.365, 0, 0.4526], ["Si", "4i", 0.3858, 0, 0.9246], ["Si", "4i", 0.4587, 0, 0.7616]], "relaxed_in": "r²SCAN", "starting_structure": "a calculated one from the Alexandria database"}, "values": {"filled_shells": {"Zr 4d": {"electrons_per_atom": 3.2, "centre_eV": -2.29, "lower_mark_eV": -6.3, "upper_mark_eV": -0.5}, "Co 3d": {"electrons_per_atom": 7.9, "centre_eV": -2.23, "lower_mark_eV": -4.0, "upper_mark_eV": -0.8}, "Si 3p": {"electrons_per_atom": 3.0, "centre_eV": -3.57, "lower_mark_eV": -6.7, "upper_mark_eV": -1.5}}, "states_at_the_fermi_level_per_eV_per_atom": 0.37, "mean_states_per_eV_per_atom_in_ranges_from_the_fermi_level": {"−1.5 to 0 eV": 0.66, "−0.3 to 0 eV": 0.43, "0 to 0.3 eV": 0.43, "0 to 1.5 eV": 0.48}, "shares_at_the_fermi_level_percent": {"Zr 4d": 62, "Co 3d": 22, "Si 3p": 10, "the rest": 7}, "states_at_the_fermi_level_per_eV_per_atom_of_its_element": {"Zr 4d": 0.53, "Co 3d": 0.56, "Si 3p": 0.082}}, "ground_state": {"method": "r²SCAN", "program": "our DFT code", "energy_above_hull_meV_per_atom": 0, "magnetic_order": "antiferromagnetic"}, "notes_on_the_results": {"notes": ["Within 1.5 eV of the Fermi level the density of states, per eV and atom and averaged over about 0.1 eV, is highest (1.01) at the lower end of that range. Within 1.5 eV of the Fermi level it is lowest (0.37) at the Fermi level."]}, "run_times": {"this_property": ["Our DFT code, r²SCAN single point with density of states (28 atoms, 324 k-points, 2,023-point k-mesh for the density of states, spin-polarised): 11 min on 16 vCPUs (AMD EPYC)."]}}